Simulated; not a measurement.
{"formula": "As2O5", "space_group": "P4_12_12", "property": "band gap", "method": {"name": "HSE06, without phonons or spin–orbit coupling, but for the values that name the coupling", "program": "dft", "known_error": "In our tests on 150 semiconductors to which it gave 1 to 4 eV, HSE06 missed the measured gap by 0.3 eV on average, and was up to about 1 eV too narrow in ionic ones."}, "notes": ["The remaining notes are on the crystal's structure and ground state.", "A measured crystal that otherwise matches it is reported with a distortion to a lower symmetry, which the calculated one lacks."], "values": {"band_gap_eV": 3.69, "gap_type": "direct", "valence_top_at": "Γ", "conduction_bottom_at": "Γ", "least_direct_gap_eV": 3.69, "band_gap_with_spin_orbit_eV": 3.69}, "structure": {"cell": {"a": 8.609, "c": 4.634}, "sites": [["As", "4a", 0.0978, 0.0978, 0], ["As", "4a", 0.7159, 0.7159, 0], ["O", "4a", 0.4444, 0.4444, 0], ["O", "8b", 0.0244, 0.7552, 0.6742], ["O", "8b", 0.1554, 0.264, 0.7692]], "relaxed_in": "r²SCAN", "starting_structure": "a measured one from the Crystallography Open Database"}, "ground_state": {"method": "r²SCAN", "program": "dft", "energy_above_hull_meV_per_atom": 0, "band_gap_eV": 2.44, "magnetic_order": "none"}, "notes_on_the_results": {"notes": ["Spin–orbit coupling doesn't change the gap in r²SCAN on this structure, and so is taken not to change HSE06's."]}, "run_times": {"this_property": ["HSE06 single point (28 atoms, 45 k-points): 35 s on 16 vCPUs (AMD EPYC).", "r²SCAN+SOC single point with band energies (28 atoms, 24 k-points, with a search for the band edges over many further k-points): 89 s on 16 vCPUs (AMD EPYC).", "Together these used 33 vCPU-minutes.", "Of these, the runs added for a study of the band edges with spin–orbit coupling (methods run: r²SCAN+SOC) used 24 vCPU-minutes.", "A calculation may also rest on runs that weren't added for it."]}}